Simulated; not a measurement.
{"formula": "Ga4SnSe7", "space_group": "Pc", "property": "relaxed structure and ground state", "method": {"name": "RPBE", "program": "dft", "in_general": "The crystal is relaxed with density functional theory in a plane-wave PAW code, using RPBE, a GGA functional, with spin. DFT starts from a learned potential's guess (PET-MAD or PET-OMat) where that lies near the starting structure, and from the starting structure too where the guess goes far. A few collinear magnetic orders are tried wherever a moment survives, and the relaxation keeps the starting symmetry unless such an order lowers it. All this is at 0 K, for perfectly ordered crystals, without zero-point energy, spin–orbit coupling, a Hubbard U or long-range dispersion forces."}, "structure": {"cell": {"a": 7.87, "b": 6.99, "c": 13.63, "beta": 104.91}, "sites": [["Ga", "2a", 0, 0.0471, 0], ["Ga", "2a", 0.2412, 0.4319, 0.4997], ["Ga", "2a", 0.3548, 0.2417, 0.2315], ["Ga", "2a", 0.4898, 0.0603, -0.0037], ["Sn", "2a", 0.8192, 0.34, 0.178], ["Se", "2a", 0.0803, 0.0562, 0.1875], ["Se", "2a", 0.2082, 0.2355, 0.9225], ["Se", "2a", 0.3752, 0.4324, 0.6801], ["Se", "2a", 0.4677, 0.2679, 0.4235], ["Se", "2a", 0.5833, 0.0392, 0.1844], ["Se", "2a", 0.729, 0.2463, 0.9572], ["Se", "2a", 0.9559, 0.2782, 0.4352]], "relaxed_in": "RPBE", "starting_structure": "a measured one from the Crystallography Open Database", "before_relaxation": {"space_group": "Pc", "cell": {"a": 7.577, "b": 6.666, "c": 13.023, "beta": 106.68}, "sites": [["Ga", "2a", 0, 0.0616, 0], ["Ga", "2a", 0.2491, 0.4235, 0.5075], ["Ga", "2a", 0.3723, 0.2482, 0.2421], ["Ga", "2a", 0.5039, 0.0732, 0.0023], ["Sn", "2a", 0.8464, 0.3718, 0.1912], ["Se", "2a", 0.09, 0.0601, 0.1941], ["Se", "2a", 0.2121, 0.2449, 0.9241], ["Se", "2a", 0.3688, 0.412, 0.6948], ["Se", "2a", 0.4854, 0.2689, 0.439], ["Se", "2a", 0.6092, 0.056, 0.1958], ["Se", "2a", 0.7288, 0.2666, 0.9505], ["Se", "2a", 0.9546, 0.2755, 0.4351]]}}, "values": {"volume_Å3_per_atom": 30.19, "density_g_per_cm3": 4.36, "formation_energy_eV_per_atom": -0.556, "band_gap_eV": 1.53, "least_direct_gap_eV": 1.55, "magnetic_order": "none"}, "measured": ["Measured at an unlisted temperature: a = 7.577 Å, b = 6.666 Å, c = 13.023 Å and β = 106.68° (Luo et al., Chemistry of Materials, 2014; COD 4001921). The relaxed volume is 15.0% larger. In the measured cell, the relaxed fractional coordinates put every atom within 0.26 Å of its measured place."], "notes_on_the_results": {"notes": ["Relaxed Ga₄SnSe₇: space group Pc, 24 atoms in the primitive cell, 30.19 Å³ per atom, 4.36 g/cm³", "Neighbours: Ga1, Ga2, Ga3 and Ga4 have 4 Se at 2.40 to 2.55 Å [GaSe₄ tetrahedron, angles 102 to 123°]. Sn has 4 Se (3 at 2.82 to 2.98 and 1 at 3.42 Å) [SnSe₄, all to one side, with angles of 80 to 160°; 1 more Se at 3.85 Å]. Se1, Se5 and Se6 have 2 Ga at 2.46 to 2.50 Å (101 to 108° apart) and 1 Sn at 2.82 to 2.98 Å. Se2 and Se4 have 3 Ga at 2.49 to 2.55 Å. Se3 has 2 Ga at 2.40 and 2.41 Å (105° apart). Se7 has 2 Ga at 2.43 and 2.44 Å (104° apart) and 1 Sn at 3.42 Å. The shortest Ga–Sn distance is 3.66 Å and Ga–Ga 3.81 Å.", "Formation energy: −0.556 eV per atom, from α-Ga (space group Cmce), grey Sn (space group Fd-3m) and trigonal Se (space group P3_121).", "Magnetism: no moments survive from a start with parallel spins.", "Band gap (RPBE): 1.53 eV, indirect, from a point near k = (0.32, 0, −0.37) to Γ. At their nearest, the two edges' k-points lie 0.28 Å⁻¹ apart. The least direct gap is 1.55 eV, at Γ. Here k is in the reciprocal axes of the conventional cell."]}, "run_times": {"this_calculation": ["The learned potential PET-MAD, first guess at the structure, which DFT may not use (24 atoms): 11 s on 4 vCPUs (AMD EPYC).", "RPBE single point (24 atoms, 18 k-points, spin-polarised): 41 s on 4 vCPUs (AMD EPYC).", "RPBE single point (24 atoms, 60 k-points): 18 s on 16 vCPUs (AMD EPYC).", "RPBE relaxation (24 atoms, 18 k-points, 9 steps): 24 s on 16 vCPUs (AMD EPYC).", "RPBE single point with band energies, 2 runs (24 atoms, 12 k-points): 22 s (bands at 27 k-points) and 31 s (bands at 60 k-points) on 16 vCPUs (AMD EPYC).", "RPBE single point with band energies (24 atoms, 12 k-points, bands at 11 k-points): 29 s on 4 vCPUs (AMD EPYC).", "Together these used 31 vCPU-minutes."]}}